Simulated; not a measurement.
{"formula": "K4Tl3AuO8", "space_group": "C2/m", "property": "Mössbauer parameters", "of": {"nucleus": "197Au"}, "method": {"name": "r²SCAN", "program": "dft", "known_error": "Those of linear gold(I) were 11 to 38% too small, and those of square-planar gold(III) up to 1.9 mm/s off, most of all where the measured one is near zero."}, "notes": ["Spin–orbit coupling is left out, which can move the gradients at and beside Tl and Au. In our tests it moved some heavy elements' by next to nothing, and Bi's in Bi₂Se₃ by over half.", "The remaining notes are on the crystal's structure and ground state.", "In our tests on compounds of Rh, Ir, Pd, Pt or Au with oxygen or a halogen, the gap in r²SCAN was typically 30 to 50% narrower than HSE06's, which may itself be too wide."], "values": {"sites": {"Au": {"isomer_shift_mm_per_s": null, "quadrupole_splitting_mm_per_s": -0.9, "Vzz_1e21_V_per_m2": -7.75, "asymmetry": 0.75, "Vzz_axis": "at 83° to its shortest bond (to O)"}}}, "structure": {"cell": {"a": 12.734, "b": 6.6, "c": 7.139, "beta": 121.86}, "sites": [["K", "2a", 0, 0, 0], ["K", "2b", 0, 0.5, 0], ["K", "4e", 0.25, 0.25, 0], ["Tl", "2c", 0, 0, 0.5], ["Tl", "4f", 0.25, 0.25, 0.5], ["Au", "2d", 0, 0.5, 0.5], ["O", "4i", 0.2286, 0, 0.2804], ["O", "4i", 0.2293, 0, 0.6983], ["O", "8j", 0.0134, 0.2751, 0.3193]], "relaxed_in": "r²SCAN", "starting_structure": "a calculated one from the Alexandria database"}, "ground_state": {"method": "r²SCAN", "program": "dft", "energy_above_hull_meV_per_atom": 41, "magnetic_order": "none"}, "notes_on_the_results": {"notes": ["The parameters are for atoms at rest. Velocities are for the γ ray of 77.3 keV. The splitting has the sign of eQVzz, for the ground level's tabulated quadrupole moment Q of +547 mb (Stone, IAEA, INDC(NDS)-0833, 2021).", "At Au the isomer shift comes out as +0.93 mm/s.", "By Löwdin's projections in the DFT code, Au's d orbitals hold 9.01 electrons, and dxy + dx²−y² − (dxz + dyz)/2 − dz² is −0.70, with z along the axis of Vzz. These counts move charge from anions to cations, so they compare only between sites with like neighbours, and to about 0.03 electron. A positive imbalance makes Vzz more positive, but uneven p orbitals, which aren't counted, often outweigh it.", "The isomer shift is against a source in Pt, from the density at the nucleus by a straight line that is fitted to the measured shifts of 12 sites. It misses those by nearly a fifth of their range, so the shift isn't given as a value."]}, "run_times": {"this_property": ["r²SCAN single point with electric field gradients (16 atoms, 144 k-points): 16 s on 4 vCPUs (Intel Xeon).", "r²SCAN single point (16 atoms, 144 k-points): 5 s on 16 vCPUs (AMD EPYC).", "Together these used 2.4 vCPU-minutes."]}}